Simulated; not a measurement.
{"formula": "Tl3U2PuS6", "space_group": "C2/m", "property": "band gap", "method": {"name": "HSE06, without phonons or spin–orbit coupling", "program": "dft", "known_error": "We have no test on such magnets, and in our tests on four magnetic dioxides of actinides HSE06 missed the measured gap by 0.3 eV on average."}, "notes": ["Whether the gap is direct is judged in the zone of the magnetic cell, which is twice as large as the crystal's primitive cell and folds its bands.", "Spin–orbit coupling, which is left out, splits a partly filled f shell, and may change this gap markedly.", "The remaining notes are on the crystal's structure and ground state.", "A partly filled 5f shell has several states in r²SCAN, and a calculation can end in one that is up to 0.1 eV per atom above the lowest, with another gap and another ranking of the magnetic orders.", "The ground state's moments on uranium and plutonium are the spins alone, without the orbital moments that spin–orbit coupling brings. The real moments on uranium and plutonium, and their order, may be quite different, or they may vanish.", "r²SCAN puts the filled 5f levels of uranium and plutonium too high and the empty ones too low, so the real gap may be much wider than r²SCAN's.", "r²SCAN+rVV10 can choose the wrong magnetic order, or give one to a crystal that really has none."], "caution": "Some of these results are doubtful; see the notes after them.", "values": {"band_gap_eV": 0.92, "gap_type": "direct", "least_direct_gap_eV": 0.92, "band_gap_with_spin_orbit_eV": null}, "structure": {"cell": {"a": 7.057, "b": 12.189, "c": 7.847, "beta": 107.21}, "sites": [["Tl", "2a", 0, 0, 0], ["Tl", "4g", 0, 0.3346, 0], ["U", "4h", 0, 0.167, 0.5], ["Pu", "2d", 0, 0.5, 0.5], ["S", "4i", 0.2311, 0, 0.7029], ["S", "8j", 0.2369, 0.3321, 0.7047]], "relaxed_in": "r²SCAN+rVV10", "starting_structure": "a calculated one from the Alexandria database"}, "ground_state": {"method": "r²SCAN+rVV10", "program": "dft", "energy_above_hull_meV_per_atom": 39, "band_gap_eV": 0.08, "band_gap_with_spin_orbit_eV": 0.09, "magnetic_order": "antiferromagnetic"}, "notes_on_the_results": {"notes": ["HSE06's state is the lower of two that were found with the d or f orbitals filled differently, by 9 meV per atom.", "HSE06 with spin–orbit coupling isn't set up here for magnets. The change that the coupling makes in r²SCAN+rVV10 would leave a gap of 0.93 eV, but what it does to this partly filled shell there needn't hold in HSE06.", "The remaining notes are on the crystal's structure and ground state.", "The search for the band edges with spin–orbit coupling has an SCF of its own, which ended 0.013 meV per atom below a first run's. So the values with the coupling are the search's. The two states lie too close to rank, and their gaps may differ."]}, "run_times": {"this_property": ["HSE06 single point with band energies (24 atoms, 12 k-points, bands at 7 k-points, spin-polarised): 1.7 h on 16 vCPUs (Intel Xeon).", "HSE06 single point with band energies, 2 runs (24 atoms, 12 k-points, bands at 7 k-points, spin-polarised): 57 to 64 min each on 32 vCPUs (Intel Xeon).", "PBEsol+U single point, 2 runs (24 atoms, 4 k-points, spin-polarised): 51 to 69 s each on 4 vCPUs (Intel Xeon).", "PBEsol+U search for the lowest filling of the orbitals (24 atoms, 4 k-points, spin-polarised, light settings): 11 min on 4 vCPUs (Intel Xeon).", "Together these used 93 vCPU-hours."]}}